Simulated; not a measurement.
{"formula": "C16H12Cl2CoN8", "space_group": "P-1", "property": "magnetic ground state among collinear orders", "method": {"name": "r²SCAN+rVV10", "program": "dft", "known_error": "On insulators without a U in our tests, it told rightly whether a magnet has a net moment or is an antiferromagnet in 124 of 135, missed measured ordered moments by 0.4 μB on average, and gave an order to 9 of 22 that really have none. Its competing phases and elements may have used any of our builds. Put on one zero, their energies agreed within 0.13 meV per atom in nine of ten, but about one magnetic run in fifty ended in another state."}, "notes": ["The moments are spins alone, and a site's is that within a sphere whose radius is about 0.4 of its atom's shortest bond.", "A label such as N3 counts that element's sites, in the structure's order.", "Without a U, the gap in r²SCAN+rVV10 of a compound with moments on an open d shell can be several times too narrow."], "caution": "Some of these results are doubtful; see the notes after them.", "structure": {"cell": {"a": 7.186, "b": 7.44, "c": 8.732, "alpha": 104.83, "beta": 94.56, "gamma": 105.59}, "sites": [["Co", "1a", 0, 0, 0], ["C", "2i", 0.1248, 0.1535, 0.3634], ["C", "2i", 0.2202, 0.6813, 0.9176], ["C", "2i", 0.2361, 0.3801, 0.9247], ["C", "2i", 0.2456, 0.2225, 0.5104], ["C", "2i", 0.3829, 0.132, 0.2291], ["C", "2i", 0.4271, 0.6723, 0.3229], ["C", "2i", 0.4461, 0.2482, 0.5158], ["C", "2i", 0.4854, 0.7992, 0.629], ["N", "2i", 0.1569, 0.8095, 0.913], ["N", "2i", 0.1855, 0.2169, 0.9242], ["N", "2i", 0.1915, 0.1092, 0.2242], ["N", "2i", 0.3132, 0.5561, 0.9205], ["H", "2i", -0.0314, 0.132, 0.3548], ["H", "2i", 0.1837, 0.2539, 0.6196], ["H", "2i", 0.3316, 0.7825, 0.6329], ["H", "2i", 0.4312, 0.0943, 0.1139], ["H", "2i", 0.4227, 0.5216, 0.268], ["H", "2i", 0.4844, 0.757, 0.2427], ["Cl", "2i", 0.1786, 0.6721, 0.3265]], "relaxed_in": "r²SCAN+rVV10", "starting_structure": "a measured one from the Crystallography Open Database"}, "values": {"magnetic_order": "ferromagnetic", "kind_of_order_is_decided_in_this_method": false, "net_moment_μB_per_formula_unit": 3.0, "magnetisation_T": 0.081, "site_moments_μB": {"Co": 2.57, "N3": 0.03}}, "ground_state": {"method": "r²SCAN+rVV10", "program": "dft", "energy_above_hull_meV_per_atom": 307}, "notes_on_the_results": {"notes": ["Its volume ends 6% smaller than in the measured structure from which it began. The calculation leaves out thermal and zero-point expansion.", "The magnetic order is undecided, since the lowest states are too close to rank with confidence. One of them has opposed spins and no net moment, and the values are for another. The spins lie 7.2 Å or more apart and hardly couple, so they would be paramagnetic at all but the lowest temperatures.", "This is the lowest state found from nine collinear starts. With the full k-points, and relaxed only where that promised a gain, the best other state, in which the share of Co–Co pairs that are opposed is all at 7.19 Å, none at 7.44 Å and all at 8.73 Å, lies within 0.1 meV per Co of it.", "Other spin states of Co were relaxed from the one that is given, of a net 3 μB per Co, with any net moment held. They kept its symmetry, so another distortion could lower them. The state of 1 μB lies 52 meV per Co lower. So the state of 3 μB, to which every other result here belongs, isn't the lowest. Holding a net 5 μB per Co in place of 3 costs 3.2 eV with no atom moved, so that wasn't relaxed."]}}